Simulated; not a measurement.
{"formula": "Ca4CoSn8", "space_group": "Pmm2", "property": "optical response and colour of a metal", "method": {"name": "r²SCAN", "program": "dft", "known_error": "In our tests on 21 metals, its reflectance near 633 nm missed the measured one by 4 percentage points in the median, but by 19 to 28 in copper, TiN and AuAl₂, and in an earlier test by 38 in VN."}, "notes": ["The spectrum is that of independent particles, without local fields or spin–orbit coupling. The free electrons' damping isn't calculated, but taken as 0.1 eV. The transitions between bands are smeared by 0.1 eV, and their lifetimes, which would smooth peaks and dips, are left out.", "A reflectance is a flat surface's at normal incidence, and the colour is that of its mirror reflection in daylight. They and ε are means over polarisations. The film is free-standing and has that mean ε, and the sunlight is AM1.5G. The sphere is far smaller than the wavelength, and a value for a range is a mean over photon energy.", "The lowest plasmon is taken as the first energy at which ε₁ rises through zero with an ε₂ under 2, or under 5 if that zero is sharp. The strongest peak of energy loss can lie far higher. Over 8 eV ε₁ often grazes zero, so the plasmon can be many eV wide, and another zero could have counted. Its energy hasn't been tested against measurement.", "The remaining notes are on the crystal's structure and ground state.", "r²SCAN puts the magnetic metals Cr, Fe and Co too low in energy beside many of their compounds, so one that has been made can seem unstable, most of all where that element is among its competing phases."], "structure": {"cell": {"a": 4.522, "b": 4.644, "c": 16.159}, "sites": [["Ca", "1a", 0, 0, 0], ["Ca", "1b", 0, 0.5, 0.4898], ["Ca", "1c", 0.5, 0, 0.1789], ["Ca", "1d", 0.5, 0.5, 0.6942], ["Co", "1a", 0, 0, 0.7994], ["Sn", "1a", 0, 0, 0.3391], ["Sn", "1a", 0, 0, 0.6453], ["Sn", "1b", 0, 0.5, 0.1565], ["Sn", "1b", 0, 0.5, 0.8603], ["Sn", "1c", 0.5, 0, 0.5283], ["Sn", "1c", 0.5, 0, 0.8524], ["Sn", "1d", 0.5, 0.5, 0.0195], ["Sn", "1d", 0.5, 0.5, 0.3228]], "relaxed_in": "r²SCAN", "starting_structure": "a calculated one from the Alexandria database"}, "values": {"unscreened_plasma_energy_of_free_electrons_eV": 3.56, "least_unscreened_plasma_energy_over_polarisations_eV": 1.88, "polarisation_of_plasmon_and_onset": "along a", "lowest_plasmon_eV": 13.07, "interband_onset_eV": null, "reflectance_percent": {"450 nm": 53, "550 nm": 59, "633 nm": 64, "650 nm": 66}, "permittivity_at_633_nm": {"ε1": -11, "ε2": 14}, "interband_ε2": {"0.5 eV": 99, "0.75 eV": 74, "1 eV": 49, "1.25 eV": 42, "1.5 eV": 27, "2 eV": 14, "3 eV": 11, "5 eV": 5.6}, "plasmonic_quality_−ε1/ε2_at_633_nm": 0.75, "colour_CIELAB": {"L*": 82, "a*": 1, "b*": 6, "C*": 6}, "sunlight_absorbed_by_an_opaque_piece_percent": 33, "daylight_through_a_10_nm_film_percent": 31, "width_of_hyperbolic_range_eV": 0.0, "absorption_of_a_small_sphere_in_water_um2_per_um3": {"400 to 700 nm": 19, "700 to 1350 nm": 3.9}, "mean_interband_ε2_from_800_to_2500_nm": 55}, "ground_state": {"method": "r²SCAN", "program": "dft", "energy_above_hull_meV_per_atom": 106, "magnetic_order": "none"}, "notes_on_the_results": {"notes": ["The free electrons' plasma energy is 3.56 eV (4.4 along a, 3.9 along b and 1.9 along c). The plasmon is given for light polarised along a, where the crystal conducts best. With the transitions between bands, the lowest plasmon lies at 13.07 eV, where that polarisation's ε₁ rises through zero and ε₂, with the free electrons' part, is 0.27.", "For light polarised along a, the ε₂ of the transitions between bands is already over 1 at 0.3 eV, the lowest energy that is looked at, so no onset is given. A clear window, in which it stays under 1 just above the plasmon, is looked for only where the plasmon lies under 5 eV.", "At 633 nm, by axis, ε is −7.6 + 14i along a, −4.8 + 12i along b and −19 + 16i along c. Depending on the polarisation, it reflects 61% along a, 55% along b and 77% along c, a contrast of 22 points.", "The absorption of a small sphere of it in water has no strong, clear peak between 0.5 and 5 eV, but rises to 96 μm² per μm³ by 5 eV. The sphere's plasmon needs ε₁ near −3.5 and a small ε₂.", "From 2.43 eV to 2.99 eV, ε₁ is negative for one polarisation and positive for another, and that is the widest of several such stretches. But to count as hyperbolic it has to be larger in size than ε₂ in both, and no such range is 0.05 eV wide. Within that stretch it comes nearest at 2.64 eV, where ε is −5.9 + 13i along a, 1.8 + 12i along b and −6.7 + 9.2i along c."]}, "run_times": {"this_property": ["r²SCAN single point with independent-particle optics (13 atoms, 168 k-points, 84-point k-mesh for the optics, 206 bands, k·p interpolation between the k-points): 4.5 min on 4 vCPUs (AMD EPYC)."]}}